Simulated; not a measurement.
{"formula": "Y4GaAl", "space_group": "C2/c", "property": "orbital make-up of the electronic states", "method": {"name": "r²SCAN, with Löwdin's projections of the states", "program": "our DFT code", "known_error": "In our tests on 61 crystals, our DFT code and VASP agreed within 0.05 eV on a centre and 1 point on a share nine times in ten, but another choice of orbitals often changes a share by 10 to 60% of itself, and typically moves a centre by 0.1 eV, or by 0.3 for an early metal's d and 0.7 for a metal's p."}, "notes": ["Our DFT code projects the states on free atoms' orbitals, made orthogonal by Löwdin's method, and our own script averages over energy, so counts and shares are approximate.", "A shell's centre is the mean energy of the middle 80% of its filled states, over all its element's atoms, and its marks are the means around their 10% and 90% points. Its count includes its share of the bonds, so a formally empty shell has one too.", "Energies are from the Fermi level, and states are counted down to −17 eV. A shell may have gaps between its marks, so its centre is a mean and needn't be a level. Weight in a distant band can pull a mark far out, and the centre too.", "Densities of states are of both spins, and are converged to about 5%, except beside narrow peaks and in dips. Those at the Fermi level are averaged over about 0.1 eV, so beside a steep edge they take in its tail.", "The rest of the states lies in shells that aren't named, such as most elements' outer s, or in no orbital, as between the atoms. Most metals' empty p shells aren't projected on, so their neighbours' counts and shares take in part of that weight.", "The d shell of Y is wide enough to take in part of the neighbours' states, so its weight in the filled states and at the Fermi level can be too high."], "caution": "The crystal's structure or ground state is in some doubt; see the notes after the results.", "structure": {"cell": {"a": 9.034, "b": 13.627, "c": 6.112, "beta": 116.6}, "sites": [["Y", "8f", 0.1227, 0.181, 0.0834], ["Y", "8f", 0.2016, 0.4293, 0.3034], ["Ga", "4e", 0, 0.0018, 0.25], ["Al", "4e", 0, 0.628, 0.25]], "relaxed_in": "r²SCAN", "starting_structure": "a calculated one from the Alexandria database"}, "values": {"filled_shells": {"Y 4d": {"electrons_per_atom": 2.0, "centre_eV": -1.25, "lower_mark_eV": -4.1, "upper_mark_eV": -0.2}, "Ga 4s": {"electrons_per_atom": 1.1, "centre_eV": -6.21, "lower_mark_eV": -7.5, "upper_mark_eV": -3.6}, "Ga 4p": {"electrons_per_atom": 2.5, "centre_eV": -1.66, "lower_mark_eV": -4.2, "upper_mark_eV": -0.5}, "Al 3p": {"electrons_per_atom": 2.6, "centre_eV": -1.41, "lower_mark_eV": -2.9, "upper_mark_eV": -0.5}}, "states_at_the_fermi_level_per_eV_per_atom": 0.84, "mean_states_per_eV_per_atom_in_ranges_from_the_fermi_level": {"−1.5 to 0 eV": 0.99, "−0.3 to 0 eV": 0.78, "0 to 0.3 eV": 0.87, "0 to 1.5 eV": 0.9}, "shares_at_the_fermi_level_percent": {"Y 4d": 76, "Al 3p": 7, "Ga 4p": 6, "the rest": 11}, "states_at_the_fermi_level_per_eV_per_atom_of_its_element": {"Y 4d": 0.95, "Ga 4s": 0.02, "Ga 4p": 0.32, "Al 3p": 0.35}}, "ground_state": {"method": "r²SCAN", "program": "our DFT code", "energy_above_hull_meV_per_atom": 85, "magnetic_order": "ferromagnetic", "kind_of_order_is_decided_in_this_method": false}, "notes_on_the_results": {"notes": ["Within 1.5 eV of the Fermi level the density of states, per eV and atom and averaged over about 0.1 eV, is highest (1.40) at −0.80 eV. Within 1.5 eV of the Fermi level it is lowest (0.69) at the lower end of that range.", "The remaining notes are on the crystal's structure and ground state.", "The magnetic order is undecided, since the lowest states are too close to rank with confidence. DFT often gives a metal weak moments that the real one lacks, so this one's may not be real."]}, "run_times": {"this_property": ["Our DFT code, r²SCAN single point with density of states, 3 runs (12 atoms, 1,200-point k-mesh for the density of states, spin-polarised): from 2.5 min (175 k-points) to 6.1 min (640 k-points) on 16 vCPUs, summing to 13 min."]}}